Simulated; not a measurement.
{"formula": "Na2BiNpSe4", "space_group": "P2/m", "property": "Bader charges", "method": {"name": "r²SCAN+rVV10, with Bader's analysis of the density", "program": "our DFT code", "known_error": "In our tests on over 100 crystals, our DFT code's and VASP's mean charges of an element differed by 0.01 e in the median, and by about 0.3 e at most, in perchlorates, where our DFT code's match a calculation with all the electrons."}, "notes": ["Sites are numbered by element in the order of the structure's list, and are given only where an element's atoms differ by 0.05 e or more.", "A Bader charge is not an oxidation state: in a salt it's usually smaller, and in an alloy it also counts how the atoms share the space.", "Our own script averages the atoms' charges, and gives any maximum of the density on a bond between two like atoms of a non-metal or metalloid to those atoms.", "The values leave out spin–orbit coupling.", "The remaining notes are on the crystal's structure and ground state.", "A partly filled 5f shell has several states in r²SCAN, and a calculation can end in one that is up to 0.1 eV per atom above the lowest, with another gap and another ranking of the magnetic orders.", "The ground state's moments on neptunium are the spins alone, without the orbital moments that spin–orbit coupling brings. The real moments on neptunium, and their order, may be quite different, or they may vanish.", "r²SCAN puts the filled 5f levels of neptunium too high and the empty ones too low, so the real gap may be much wider than r²SCAN's.", "The ground state's two gaps alone don't show whether spin–orbit coupling has inverted the bands.", "With spin–orbit coupling a gap in r²SCAN+rVV10 is usually too narrow, unless the bands are inverted, so it needn't be nearer the real one than the gap without.", "r²SCAN+rVV10 can choose the wrong magnetic order, or give one to a crystal that really has none."], "caution": "The crystal's structure or ground state is in some doubt; see the notes after the results.", "structure": {"cell": {"a": 7.292, "b": 4.213, "c": 7.335, "beta": 109.44}, "sites": [["Na", "1a", 0, 0, 0], ["Na", "1e", 0.5, 0.5, 0], ["Bi", "1f", 0, 0.5, 0.5], ["Np", "1g", 0.5, 0, 0.5], ["Se", "2m", 0.2475, 0, 0.7414], ["Se", "2n", 0.2536, 0.5, 0.2592]], "relaxed_in": "r²SCAN+rVV10", "starting_structure": "a calculated one from the Alexandria database"}, "values": {"mean_charges_e": {"Na": 0.86, "Bi": 1.19, "Np": 1.79, "Se": -1.17}, "charges_of_unlike_sites_e": {"Se1": -1.12, "Se2": -1.22}, "mean_basin_volumes_Å3": {"Na": 9.7, "Bi": 23.4, "Np": 22.1, "Se": 36.9}}, "ground_state": {"method": "r²SCAN+rVV10", "program": "our DFT code", "energy_above_hull_meV_per_atom": 5, "magnetic_order": "antiferromagnetic", "kind_of_order_is_decided_in_this_method": false}, "notes_on_the_results": {"notes": ["The remaining notes are on the crystal's structure and ground state.", "The magnetic order is undecided, since the lowest states are too close to rank with confidence."]}, "run_times": {"this_property": ["Our DFT code, r²SCAN+rVV10 single point with Bader charges (16 atoms, 144 k-points, spin-polarised): 3.0 min on 16 vCPUs (AMD EPYC)."]}}